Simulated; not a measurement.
{"formula": "FeAl3", "space_group": "P4_2/mnm", "property": "point defect", "of": {"defect": "Si on Al's site", "site": ["Al", "8j", 0.344, 0.344, 0.2628]}, "method": {"name": "HSE06 supercell at one k-point, with the atoms held where r²SCAN left them after a search in PBEsol, and corrected for its size", "program": "VASP 6.6.1, with our DFT code for the band gap and the permittivities, and pydefect 0.10.1 for the correction"}, "notes": ["Charges from +1 to −1 were calculated, in a supercell of 64 atoms whose images lie 10.8 Å apart. There, at one mean-value k-point, away from Γ, VASP relaxed eleven defect structures with PBEsol, and then, with r²SCAN, the best at each charge that the defect held. A relaxation stops, often at its first step in the second functional, once it is predicted to gain under 4 meV more in the first or 8 meV in the second, and that gain is counted. One that runs out of steps may have up to 50 meV left. The size correction (after Kumagai and Oba) uses a static permittivity of 34 to 53 by axis. Of two sites it is on the one that is lowest at a charge of +1, by 0.11 eV in PBEsol. Its other charges were started only there, and on another site its levels may differ.", "HSE06 may make the gap of a non-magnetic compound of Fe far too wide, as it does pyrite's by over 1 eV, so levels may lie nearer one edge or both than is given.", "The remaining notes are on the crystal's structure and ground state.", "r²SCAN puts the magnetic metals Cr, Fe and Co too low in energy beside many of their compounds, so one that has been made can seem unstable, most of all where that element is among its competing phases.", "In an intermetallic compound, boride, carbide or silicide of a transition metal, the gap in r²SCAN can be too wide as well as too narrow."], "caution": "Some of these results are doubtful; see the notes after them.", "values": {"host_band_gap_eV": 0.66, "stable_charges": null, "transition_levels": null}, "structure": {"cell": {"a": 6.239, "c": 6.265}, "sites": [["Fe", "4f", 0.1544, 0.1544, 0], ["Al", "4c", 0, 0.5, 0], ["Al", "8j", 0.344, 0.344, 0.2628]], "relaxed_in": "r²SCAN", "starting_structure": "a calculated one from the Alexandria database"}, "ground_state": {"method": "r²SCAN", "program": "our DFT code", "energy_above_hull_meV_per_atom": 19, "magnetic_order": "none"}, "notes_on_the_results": {"notes": ["VASP then ran HSE06 on three of the defect's structures and on the perfect cell, with the atoms held. Those are the states that were stable in r²SCAN or might become so, and the hybrid hasn't tested any other charge. The valence-band top is the perfect cell's highest level, moved by r²SCAN's step from its k-point to the true top, and the gap of 0.7 eV is HSE06's by our DFT code.", "The defect seems to be neutral at every Fermi level, with no level found in the gap. No positive state was found to be stable in the gap. No negative state was found to be stable in the gap.", "Counting from the valence-band top, the study from r²SCAN's energies, in the same gap, has (+1/0) shallow, under 0.01 eV from the conduction-band bottom by a hydrogen-like model.", "At a charge of 0, with one unpaired electron, it has 3 Fe at 2.25 to 2.33 Å and 3 Al at 2.70 to 2.74 Å, where Al had 3 Fe at 2.35 to 2.44 Å and 3 Al at 2.75 to 2.79 Å.", "At a charge of 0 the host's own atoms have taken moments in the hybrid, which the runs without spin lack. That can make it far too stable, so these levels and energies can't be trusted. At a charge of −1 the extra electrons spread widely from each of the search's usual starting structures that settled in PBEsol, whose conduction band lies too low. A DX centre isn't ruled out.", "In our runs such a defect very seldom keeps an odd electron at every Fermi level, so another stable charge and its level may well have been missed. Only the nearest neighbours are listed, so longer bonds may be left out."], "on_the_method": {"known_error": "Twenty donors' levels were 0.13 eV from measured ones on average, but the eight deeper than 0.1 eV were 0.3 off and the worst 1.2."}}, "run_times": {"this_property": ["Our DFT code, r²SCAN single point (16 atoms, 36 k-points): 6 s on 4 vCPUs (Intel Xeon Platinum 8488C).", "Our DFT code, HSE06 single point with band energies (16 atoms, 54 k-points, bands at 3 k-points): 60 s on 16 vCPUs (Intel Xeon).", "Our DFT code, r²SCAN single point with band energies (16 atoms, 5×5×5 k-mesh, bands at 4 k-points): 8 s on 4 vCPUs (Intel Xeon 6975P-C).", "Our DFT code, r²SCAN DFPT Γ-point phonons, permittivity and Born charges with their ground state (16 atoms, 5×5×5 k-mesh, further k-points of its own for the field's response): 42 s on 16 vCPUs (AMD EPYC).", "pydefect, finite-size charge corrections, 13 runs: 2 to 4 s each on 4 vCPUs, summing to 35 s.", "Its runs, timed or not, include those on the perfect crystal, and the semilocal search for the defect's structures."]}}